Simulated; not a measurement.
{"formula": "Mg2RhSi3", "space_group": "P6_3/mmc", "property": "optical response and colour of a metal", "method": {"name": "r²SCAN", "program": "dft", "known_error": "In our tests on 21 metals, its reflectance near 633 nm missed the measured one by 4 percentage points in the median, but by 19 to 28 in copper, TiN and AuAl₂, and in an earlier test by 38 in VN."}, "notes": ["The spectrum is that of independent particles, without local fields or spin–orbit coupling. The free electrons' damping isn't calculated, but taken as 0.1 eV. The transitions between bands are smeared by 0.1 eV, and their lifetimes, which would smooth peaks and dips, are left out.", "A reflectance is a flat surface's at normal incidence, and the colour is that of its mirror reflection in daylight. They and ε are means over polarisations. The film is free-standing and has that mean ε, and the sunlight is AM1.5G. The sphere is far smaller than the wavelength, and a value for a range is a mean over photon energy.", "The lowest plasmon is taken as the first energy at which ε₁ rises through zero with an ε₂ under 2, or under 5 if that zero is sharp. The strongest peak of energy loss can lie far higher. Over 8 eV ε₁ often grazes zero, so the plasmon can be many eV wide, and another zero could have counted. Its energy hasn't been tested against measurement."], "values": {"unscreened_plasma_energy_of_free_electrons_eV": 2.49, "least_unscreened_plasma_energy_over_polarisations_eV": 1.86, "polarisation_of_plasmon_and_onset": "along c", "lowest_plasmon_eV": 16.9, "interband_onset_eV": null, "reflectance_percent": {"450 nm": 61, "550 nm": 61, "633 nm": 55, "650 nm": 55}, "permittivity_at_633_nm": {"ε1": 16, "ε2": 29}, "interband_ε2": {"0.5 eV": 45, "0.75 eV": 29, "1 eV": 25, "1.25 eV": 21, "1.5 eV": 22, "2 eV": 29, "3 eV": 23, "5 eV": 11}, "colour_CIELAB": {"L*": 82, "a*": -5, "b*": -2, "C*": 5}, "sunlight_absorbed_by_an_opaque_piece_percent": 43, "daylight_through_a_10_nm_film_percent": 12, "width_of_hyperbolic_range_eV": 0.0, "absorption_of_a_small_sphere_in_water_um2_per_um3": {"400 to 700 nm": 9.1, "700 to 1350 nm": 3.5}, "mean_interband_ε2_from_800_to_2500_nm": 26}, "structure": {"cell": {"a": 8.211, "c": 6.586}, "sites": [["Mg", "2b", 0, 0, 0.25], ["Mg", "6h", 0.474, 0.948, 0.25], ["Rh", "4f", "1/3", "2/3", 0.5326], ["Si", "12k", 0.1677, 0.3354, 0.5527]], "relaxed_in": "r²SCAN", "starting_structure": "a calculated one from the Open Quantum Materials Database"}, "ground_state": {"method": "r²SCAN", "program": "dft", "energy_above_hull_meV_per_atom": 124, "magnetic_order": "none"}, "notes_on_the_results": {"notes": ["The free electrons' plasma energy is 2.49 eV (1.9 across c and 3.4 along c). The plasmon is given for light polarised along c, where the crystal conducts best. That polarisation's ε₁ first rises through zero at 0.87 eV, but with an ε₂ of 31 that is too damped to count as a plasmon. The lowest zero that is sharp, or has little loss, is the plasmon at 16.90 eV.", "Up to 8 eV, the mean ε₂ of the transitions between bands has a local peak of 36 at 2.4 eV. For light polarised along c, the ε₂ of the transitions between bands is already over 1 at 0.3 eV, the lowest energy that is looked at, so no onset is given. A clear window, in which it stays under 1 just above the plasmon, is looked for only where the plasmon lies under 5 eV.", "The absorption of a small sphere of it in water has no strong, clear peak between 0.5 and 5 eV, but rises to 45 μm² per μm³ by 5 eV. The sphere's plasmon needs ε₁ near −3.5 and a small ε₂.", "From 0.3 eV, the lowest energy that is looked at, to 0.86 eV, ε₁ is negative for one polarisation and positive for another, and that is the widest of several such stretches. But to count as hyperbolic it has to be larger in size than ε₂ in both, and no such range is 0.05 eV wide. Within that stretch it comes nearest at 0.66 eV, where ε is 13 + 32i across c and −13 + 33i along c."]}, "run_times": {"this_property": ["r²SCAN single point with independent-particle optics (24 atoms, 189 k-points, 235 bands, k·p interpolation between the k-points): 4.0 min on 4 vCPUs (Intel Xeon)."]}}